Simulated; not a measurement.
{"formula": "MnFeZnGa", "space_group": "I-4m2", "property": "optical response and colour of a metal", "method": {"name": "r²SCAN", "program": "dft", "known_error": "In our tests on 21 metals, its reflectance near 633 nm missed the measured one by 4 percentage points in the median, but by 19 to 28 in copper, TiN and AuAl₂, and in an earlier test by 38 in VN."}, "notes": ["The spectrum is that of independent particles, without local fields or spin–orbit coupling. The free electrons' damping isn't calculated, but taken as 0.1 eV. The transitions between bands are smeared by 0.1 eV, and their lifetimes, which would smooth peaks and dips, are left out.", "A reflectance is a flat surface's at normal incidence, and the colour is that of its mirror reflection in daylight. They and ε are means over polarisations. The film is free-standing and has that mean ε, and the sunlight is AM1.5G. The sphere is far smaller than the wavelength, and a value for a range is a mean over photon energy.", "These are the figures of the magnetic order that is given, and can change much with that order. The plasma energy and colour can be far off if the moments are false.", "The lowest plasmon is taken as the first energy at which ε₁ rises through zero with an ε₂ under 2, or under 5 if that zero is sharp. The strongest peak of energy loss can lie far higher. Over 8 eV ε₁ often grazes zero, so the plasmon can be many eV wide, and another zero could have counted. Its energy hasn't been tested against measurement.", "The remaining notes are on the crystal's structure and ground state.", "r²SCAN puts the magnetic metals Cr, Fe and Co too low in energy beside many of their compounds, so one that has been made can seem unstable, most of all where that element is among its competing phases.", "r²SCAN can give a metal moments that are too large, or that the real one lacks, and can choose the wrong order."], "caution": "The crystal's structure or ground state is in some doubt; see the notes after the results.", "values": {"unscreened_plasma_energy_of_free_electrons_eV": 5.66, "least_unscreened_plasma_energy_over_polarisations_eV": 5.26, "polarisation_of_plasmon_and_onset": "along c", "lowest_plasmon_eV": 16.07, "interband_onset_eV": null, "reflectance_percent": {"450 nm": 51, "550 nm": 52, "633 nm": 52, "650 nm": 53}, "permittivity_at_633_nm": {"ε1": -0.84, "ε2": 16}, "interband_ε2": {"0.5 eV": 30, "0.75 eV": 28, "1 eV": 22, "1.25 eV": 19, "1.5 eV": 19, "2 eV": 16, "3 eV": 11, "5 eV": 9.8}, "plasmonic_quality_−ε1/ε2_at_633_nm": 0.05, "colour_CIELAB": {"L*": 77, "a*": 0, "b*": 1, "C*": 1}, "sunlight_absorbed_by_an_opaque_piece_percent": 41, "daylight_through_a_10_nm_film_percent": 27, "width_of_hyperbolic_range_eV": 0.0, "absorption_of_a_small_sphere_in_water_um2_per_um3": {"400 to 700 nm": 18, "700 to 1350 nm": 6.5}, "mean_interband_ε2_from_800_to_2500_nm": 23}, "structure": {"cell": {"a": 3.71, "c": 7.587}, "sites": [["Mn", "2a", 0, 0, 0], ["Fe", "2b", 0, 0, 0.5], ["Zn", "2c", 0, 0.5, 0.25], ["Ga", "2d", 0, 0.5, 0.75]], "relaxed_in": "r²SCAN", "starting_structure": "a calculated one from the Open Quantum Materials Database"}, "ground_state": {"method": "r²SCAN", "program": "dft", "energy_above_hull_meV_per_atom": 18, "magnetic_order": "ferromagnetic", "kind_of_order_is_decided_in_this_method": false}, "notes_on_the_results": {"notes": ["The free electrons' plasma energy is 5.66 eV (5.3 across c and 6.4 along c). The plasmon is given for light polarised along c, where the crystal conducts best. That polarisation's ε₁ first rises through zero at 3.86 eV, but with an ε₂ of 7.2 that is too damped to count as a plasmon. The lowest zero that is sharp, or has little loss, is the plasmon at 16.07 eV.", "Up to 8 eV, the mean ε₂ of the transitions between bands has a local peak of 11 at 5.2 eV. For light polarised along c, the ε₂ of the transitions between bands is already over 1 at 0.3 eV, the lowest energy that is looked at, so no onset is given. A clear window, in which it stays under 1 just above the plasmon, is looked for only where the plasmon lies under 5 eV.", "At 633 nm, by axis, ε is 1.4 + 17i across c and −5.3 + 16i along c. Depending on the polarisation, it reflects 49% across c and 57% along c, a contrast of 8 points.", "Between 0.5 and 5 eV, a small sphere of it in water absorbs with its most prominent peak at 3.59 eV, where its cross-section for each volume is 42 μm² per μm³ and ε is −1.8 + 7.2i for the polarisation that absorbs most. The sphere's plasmon needs ε₁ near −3.5 and a small ε₂.", "From 1.64 eV to 2.50 eV, ε₁ is negative for one polarisation and positive for another, and that is the widest of several such stretches. But to count as hyperbolic it has to be larger in size than ε₂ in both, and no such range is 0.05 eV wide. Within that stretch it comes nearest at 2.04 eV, where ε is 1.8 + 17i across c and −4.2 + 16i along c.", "The remaining notes are on the crystal's structure and ground state.", "The crystal's relaxation began in space group F-43m with 4 atoms in the primitive cell, and didn't keep that symmetry.", "The magnetic order is undecided, since an order that lay near or below parallel spins in rougher runs has no final run on this structure."]}, "run_times": {"this_property": ["r²SCAN single point with independent-particle optics (4 atoms, 3,888 k-points, 972-point k-mesh for the optics, 60 bands, k·p interpolation between the k-points, spin-polarised): 3.0 min on 4 vCPUs (Intel Xeon)."]}}